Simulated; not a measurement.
{"formula": "AgMnCr4S8", "space_group": "F-43m", "property": "lattice thermal conductivity", "of": {"temperature_K": 600}, "method": {"name": "the phonons' Boltzmann equation with three-phonon, four-phonon and isotope scattering but none by electrons or spins, and wave-like tunnelling between branches, on forces from r²SCAN", "program": "The DFT code, phono3py 4.13 and FourPhonon 1.3, with our own scripts for the force constants", "known_error": "In our test on six metals, against the lattice's part in published calculations that have the electrons' scattering, three came within 15% and three were about 2 to 4 times too high, and four carbides and nitrides that we checked for their high values were 4 to 9 times too high."}, "notes": ["The crystal is taken as perfectly ordered, and any mixing of its elements on one kind of site, as in a solid solution, would usually lower the conductivity, and greatly if their masses differ widely.", "The conductivity is a mean over directions, for the perfect lattice as it is at 0 K, whether or not that survives to this temperature.", "The force constants were fitted to the forces in 56 randomly displaced supercells, without the long-range forces of Born charges, which need a gap.", "The forces are those of the ferromagnetic state that was calculated, at 0 K. Heat that the spins carry is left out, and so is their scattering of phonons. That scattering would lower the lattice's part, above all where the spins are disordered.", "In r²SCAN the crystal has no gap, or one of under 0.1 eV. Heat that electrons carry, which is most of a good metal's, is left out, and so is their scattering of phonons. In our test, InAs, InSb and black phosphorus, whose calculated gaps are under 0.1 eV, came within 13% of their measured conductivities. Cu, TiC and θ-TaN came within 15% of the lattice's part in published calculations that have that scattering, but W was 4 times as high. Al was about 2 to 3.5 times as high as published even without it. TiN, HfN, TaC and NbC, which were checked for their high values, were 4 to 9 times as high as published lattice parts.", "The strongest bonds set the cubic forces' share, which says little of a loosely held atom.", "The carriers' medians are weighted by the heat that each mode carries, and that of the free path needn't be the product of the other two. These medians follow whichever modes still carry the heat, so more scattering can raise them.", "Branches are counted from the lowest at each wavevector.", "The phonons' mesh has 729 wavevectors, and a listed mode's share of the heat is that of all its equivalent wavevectors together. The modes nearest Γ also stand for the longer waves that the mesh misses, so their shares, and those of the lowest frequencies, depend on the mesh.", "Tunnelling between branches is in the conductivity, and is left out of the shares of the heat and of the medians.", "An element's sites are numbered in the order in which the structure lists them.", "The heat capacity and the diffusivity too are the vibrations' alone.", "The supercells' electrons are smeared by 0.2 eV, which weakens any anomaly that comes from the Fermi surface.", "Wavevectors q are in the reciprocal axes of the conventional cell.", "The remaining notes are on the crystal's structure and ground state.", "Without a U, r²SCAN can turn an insulating sulfide or selenide with moments into a metal, as r²SCAN did GaV₄S₈ in our tests, though most such metals had no gap in HSE06 either.", "r²SCAN can give a metal moments that are too large, or that the real one lacks, and can choose the wrong order."], "caution": "Some of these results are doubtful; see the notes after them.", "structure": {"cell": {"a": 10.129}, "sites": [["Ag", "4a", 0, 0, 0], ["Mn", "4c", 0.25, 0.25, 0.25], ["Cr", "16e", 0.6267, 0.6267, 0.6267], ["S", "16e", 0.3855, 0.3855, 0.3855], ["S", "16e", 0.8611, 0.8611, 0.8611]], "relaxed_in": "r²SCAN", "starting_structure": "a calculated one, made by putting other elements into a structure from the Materials Project or the Crystallography Open Database and relaxing it with the learned potential PET-OMat"}, "values": {"conductivity_W_per_m_K": 3.8, "isotopically_pure_conductivity_W_per_m_K": 3.8, "conductivity_in_100_nm_grains_W_per_m_K": 2.3, "frequency_below_which_heat_is_carried_in_100_nm_grains_cm-1": {"50%": 56, "90%": 178}, "percent_of_heat_by_the_lowest_three_branches_in_100_nm_grains": 68, "lattice_thermal_diffusivity_mm2_per_s": 1.8, "isochoric_heat_capacity_MJ_per_m3_K": 2.17, "heat_carriers": {"median_free_path_nm": 53, "median_speed_km_per_s": 2.5, "median_lifetime_ps": 20, "percent_of_heat_capacity_that_carries_half_the_heat": 0.46}, "frequency_below_which_heat_is_carried_cm-1": {"50%": 40, "90%": 145}, "percent_of_heat_by_frequency_cm-1": {"0 to 20": 13, "20 to 40": 38, "40 to 60": 21, "60 to 80": 9, "80 to 100": 2, "100 to 120": 2, "120 to 140": 5, "140 to 160": 4, "160 to 180": 2, "180 to 200": 2, "over 200": 4}, "percent_of_heat_by_branch": {"1": 25, "2": 30, "3": 26, "4": 1, "5": 0, "6": 2, "7 to 42": 17}, "modes_that_carry_the_most_heat": [{"branch": 3, "at": "q = (1/9, 1/9, 1/9)", "equivalent_wavevectors": 8, "frequency_cm-1": 36, "speed_km_per_s": 5.5, "lifetime_ps": 43, "percent_of_heat": 11.7}, {"branch": 1, "at": "q = (1/9, 1/9, 1/9)", "equivalent_wavevectors": 8, "frequency_cm-1": 16, "speed_km_per_s": 2.5, "lifetime_ps": 110, "percent_of_heat": 6.3}, {"branch": 2, "at": "q = (1/9, 1/9, 1/9)", "equivalent_wavevectors": 8, "frequency_cm-1": 16, "speed_km_per_s": 2.5, "lifetime_ps": 110, "percent_of_heat": 6.3}, {"branch": 3, "at": "q = (2/9, 0, 0)", "equivalent_wavevectors": 6, "frequency_cm-1": 39, "speed_km_per_s": 5.2, "lifetime_ps": 27, "percent_of_heat": 4.5}, {"branch": 3, "at": "q = (1/3, 1/9, 1/9)", "equivalent_wavevectors": 24, "frequency_cm-1": 64, "speed_km_per_s": 4.5, "lifetime_ps": 9.2, "percent_of_heat": 3.5}, {"branch": 1, "at": "q = (2/9, 0, 0)", "equivalent_wavevectors": 6, "frequency_cm-1": 21, "speed_km_per_s": 2.8, "lifetime_ps": 73, "percent_of_heat": 3.5}, {"branch": 2, "at": "q = (2/9, 0, 0)", "equivalent_wavevectors": 6, "frequency_cm-1": 21, "speed_km_per_s": 2.8, "lifetime_ps": 73, "percent_of_heat": 3.5}, {"branch": 2, "at": "q = (1/3, 1/9, 1/9)", "equivalent_wavevectors": 24, "frequency_cm-1": 33, "speed_km_per_s": 2.5, "lifetime_ps": 30, "percent_of_heat": 3.4}], "heat_capacity_weighted_anharmonic_linewidth_percent_of_frequency": 1.8, "cubic_forces_at_classical_thermal_displacements_percent_of_harmonic": 25, "four_phonon_percent_of_heat_carrying_phonons_scattering": 12, "tunnelling_percent_of_conductivity": 6}, "ground_state": {"method": "r²SCAN", "program": "dft", "energy_above_hull_meV_per_atom": 0, "magnetic_order": "ferromagnetic"}, "notes_on_the_results": {"notes": ["Its phonons live so long that scattering by electrons, which is left out, may well dominate. So the conductivity may be several times too high, and fall too fast with temperature.", "The conductivity would be 13% higher without four-phonon scattering, and unchanged in the relaxation-time approximation.", "Our own correction for the longest sound waves, which phono3py's mesh samples poorly, gives 16% of the conductivity.", "The grains' walls are taken to scatter every phonon. The conductivity in grains includes 0.24 W/(m K) of tunnelling, which was calculated again with the walls' scattering added to the modes' widths.", "Tunnelling isn't calculated again for the mean values without four-phonon scattering and with one isotope of each element, but is held at 0.24 W/(m K).", "By the fitted force constants, the lowest optical mode at Γ is 93 cm⁻¹, with 72% of its kinetic energy on Ag, 15% on S and 11% on Cr; and the lowest mode of the waves that double the cell, at L, is 56 cm⁻¹, moving the atoms mostly across the wavevector, with 35% of its kinetic energy on S (20% on S2 and 15% on S1), 32% on Ag and 30% on Cr. A mode can be low because its atoms are heavy, so these shares needn't show which atom is held most loosely.", "A separate calculation of its harmonic spectrum, by frozen waves, found no imaginary mode at its own wavevectors.", "The remaining notes are on the crystal's structure and ground state.", "The Mn ions lie on a symmetry axis and, by a rough count from the net moment, may have their d level partly filled, and no run started from a Jahn–Teller distortion that alternates from ion to ion. So r²SCAN could have missed a gap that needs such a distortion, or an order of the orbitals or charges.", "The ground state's Fermi level lies about 0.3 eV below a gap of about 1.1 eV, with 1 hole between them for every 14 atoms."]}, "run_times": {"this_property": ["Drawing of randomly displaced supercells: 1 s on 4 vCPUs (AMD EPYC).", "r²SCAN single point, 60 runs (spin-polarised): from 34 s (42 atoms, 24 k-points) to 3.3 min (70 atoms, 50 k-points) on 16 vCPUs, summing to 71 min.", "phono3py and FourPhonon, phonon Boltzmann transport with three-phonon scattering and randomly sampled four-phonon processes, after a fit of force constants to given forces (14 atoms, 729 three-phonon q-points): 1.8 min on 16 vCPUs (AMD EPYC).", "Together these used 19 vCPU-hours."]}}